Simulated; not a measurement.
{"film": "amorphous Al₂O₃", "gas": "Ar", "method": "Plane-wave PAW DFT in VASP 6.6.1, at Γ, in fixed periodic cells with one neutral molecule or atom of the gas. The learned potential PET-MAD-S 1.6, with D3, proposed the sites and paths, and chose the optimiser's steps. Any structure here was then relaxed on r²SCAN+rVV10's own forces, with a cutoff of 400 eV and VASP's standard PAW datasets for most non-metals. Those settings also gave the vibrations, and leave multiple bonds such as N₂'s about 1% too long. Energies are single points at those structures, with more accurate datasets and a cutoff of 600 eV, in r²SCAN+rVV10, rev-vdW-DF2, PBE0-D3(BJ) and r²SCAN. The last lacks long-range dispersion, and any of them may prefer another site or path than the first's. Spin is assumed to be absent. Energies have no zero-point or thermal term, unless they say so.", "cells": "The film is modelled by 6 periodic cells, with no surface, which were chosen from 8 for a low energy and a wide gap. First the learned potential PET-MAD-S 1.6 quenched them from the melt at a median of about 60 K/ps, with springs to keep hot anions from pairing. r²SCAN, in an earlier build of our DFT code, then aged each by keeping whichever of over 100 local disturbances lowered it, and r²SCAN+rVV10 relaxed it to zero stress. This case tried 5 of them, with their atoms relaxed again in VASP.", "check_against_measurements": "This case has no verdict of its own. r²SCAN+rVV10's medians, with zero-point energy, were compared with measurements by marks that were set beforehand. For He, Ne, H₂, O₂, Ar and N₂ in plain, melt-quenched amorphous SiO₂ they're 0.07 eV from silica glass's heats of solution on average, and five bind too strongly. That passes the mark of 0.1 eV, but is 64% of their mean size, so it shows little more than that they're small. SiO₂ of ordinary density that was built by bond switching does the same.", "known_errors": "These are in r²SCAN+rVV10, with percentages of the values' mean size. A case's cells scatter by 0.12 eV (33%) on average, as a standard deviation, so a median of five is itself rough. In cells of 22 films, nearly all of light elements, eight k-points, relaxing at the final settings, or single points in a second code (our DFT code) each moved the value by at most 0.006 eV (under 2%) on average, as did eight copies of the cell with one molecule, in the learned potential. A harder search from another seed found a site more than 0.05 eV lower in 1 of 30 cells, by 0.38 eV (57% of that one).", "film_alone": {"atoms_in_a_cell": {"Al": 44, "O": 66}, "density_g_per_cm3": 3.18, "median_gap_at_Γ_eV": {"r²SCAN+rVV10": 4.31, "rev-vdW-DF2": 3.71, "PBE0-D3(BJ)": 6.23, "r²SCAN": 4.39}}, "definitions": "A cell's energy of solution is that of moving one molecule or atom from the vacuum to the lowest site found in that cell, and is negative where it binds. The gas has to stay whole, with no new covalent bond, though it may bind to a metal's ion, and H₂O, NH₃, HF and H₂ to any cation. The potential relaxed it from dozens of starts in each cell, and r²SCAN+rVV10 from the lowest few of those. A real film also has rare sites that cells so small lack, which could hold the first of a gas more tightly. The gas's vibrations are harmonic, with the film held. One whose force constant is negative or under 0.05 eV/Å² is listed as soft, and is raised to that wherever it's used. The film's strain energy is that of its atoms as they stand, with the gas taken away, minus the relaxed film's. Two of the film's atoms count as bonded up to 0.33 Å beyond their covalent radii's sum, but not a metal to a metal, Si or Ge, nor two cations that only share an edge. A bond is listed as broken or made only if their distance also changes by more than 0.5 Å.", "cells_with_a_value": 5, "median_energy_of_solution_eV": {"r²SCAN+rVV10": 1.1, "rev-vdW-DF2": 1.19, "PBE0-D3(BJ)": 1.13, "r²SCAN": 1.41}, "methods_with_dispersion_agree": {"on_the_sign": true, "spread_eV": 0.09, "as_a_percent_of_r²SCAN+rVV10's": 8}, "r²SCAN+rVV10's_median_with_the_gas's_zero-point_energy_eV": 1.13, "by_cell": {"cell 1": {"energy_above_the_free_gas_eV": {"r²SCAN+rVV10": 1.1, "rev-vdW-DF2": 1.19, "PBE0-D3(BJ)": 1.13, "r²SCAN": 1.41}, "r²SCAN+rVV10": {"zero-point_energy_above_the_free_gas's_eV": 0.03, "gas's_wavenumbers_per_cm": [90, 170, 250], "nearest_contacts_Å": "Ar···O 2.54, Ar···O 2.63, Ar···O 2.74, Ar···Al 2.97, Ar···Al 2.98, Ar···Al 2.99", "gas's_Bader_charge": -0.04, "from_its_centre_to_the_untouched_film's_nearest_atom_Å": 2.31, "film's_largest_move_Å": "O 0.25", "film's_strain_energy_eV": 0.36, "film's_bonds_changed": "none", "film's_atoms_within_4_Å_of_that_centre": "O -1.59 1.94 0.41; O 2.53 -0.58 0.44; O -1.16 -2.35 0.81; Al -2.24 1.57 -1.17; Al 2.77 0.46 -0.99; Al 2.07 -2.14 -0.27; O 1.74 1.52 -1.90; O 0.75 -2.63 -1.29; O -0.96 1.72 -2.38; Al -0.99 -2.78 -0.92; O -1.42 -1.70 -2.31; O -3.13 -0.11 1.08; Al -1.26 0.05 -3.08; O 2.55 -0.96 -2.02; Al -0.07 -2.61 2.21; O -0.03 -1.16 3.26; O -2.86 0.17 -1.99; O 2.21 0.78 2.59; Al -2.53 1.51 1.88; O 1.53 -2.83 1.41; O 0.45 -0.43 -3.46; Al -2.91 -1.88 1.04; Al 0.50 2.86 -2.42; Al 1.20 -2.01 -2.99; O 2.40 2.93 0.60; O -0.07 3.78 -0.85; Al -1.08 3.68 0.75; Al 1.11 0.11 3.77"}}, "cell 2": {"energy_above_the_free_gas_eV": {"r²SCAN+rVV10": 1.72, "rev-vdW-DF2": 1.89, "PBE0-D3(BJ)": 1.71, "r²SCAN": 2.01}, "r²SCAN+rVV10": {"zero-point_energy_above_the_free_gas's_eV": 0.04, "gas's_wavenumbers_per_cm": [120, 210, 280], "nearest_contacts_Å": "Ar···Al 2.47, Ar···O 2.54, Ar···O 2.56, Ar···O 2.63, Ar···O 2.76, Ar···Al 2.80", "gas's_Bader_charge": -0.05, "from_its_centre_to_the_untouched_film's_nearest_atom_Å": 2.3, "film's_largest_move_Å": "O 0.32", "film's_strain_energy_eV": 0.49, "film's_bonds_changed": "none", "film's_atoms_within_4_Å_of_that_centre": "Al 1.80 1.66 0.35; O 1.89 0.38 1.64; O -1.22 -2.24 0.20; O -2.13 1.54 -0.01; O -1.09 -0.39 -2.51; Al -1.26 -1.95 -1.56; Al -2.20 0.78 -1.60; O 2.18 1.28 -1.37; O 0.55 2.88 0.33; O 1.23 -2.49 1.13; O 2.79 -1.33 -0.36; Al 2.62 -1.28 1.44; Al -0.46 -2.73 1.71; O 0.40 -2.77 -1.74; Al -1.14 3.09 -0.40; O -2.96 -1.23 -1.06; O -1.30 2.32 -2.09; Al 2.98 -0.31 -1.76; O -0.81 -1.34 3.17; Al 1.87 -2.98 -0.49; O 1.84 -0.83 -3.02; O -2.77 0.63 2.50; Al -2.98 -2.39 0.40; Al -1.45 0.31 3.56; Al -2.99 2.13 1.47"}}, "cell 3": {"energy_above_the_free_gas_eV": {"r²SCAN+rVV10": 0.76, "rev-vdW-DF2": 0.95, "PBE0-D3(BJ)": 0.77, "r²SCAN": 1.05}, "r²SCAN+rVV10": {"zero-point_energy_above_the_free_gas's_eV": 0.03, "gas's_wavenumbers_per_cm": [130, 180, 200], "nearest_contacts_Å": "Ar···Al 2.71, Ar···O 2.72, Ar···Al 2.78, Ar···O 2.80, Ar···O 2.83, Ar···O 2.84", "gas's_Bader_charge": -0.05, "from_its_centre_to_the_untouched_film's_nearest_atom_Å": 2.37, "film's_largest_move_Å": "O 0.35", "film's_strain_energy_eV": 0.25, "film's_bonds_changed": "none", "film's_atoms_within_4_Å_of_that_centre": "Al -1.41 1.30 1.92; O 1.75 1.43 -1.51; Al 1.02 -2.57 -0.30; O -1.39 2.37 0.50; O -2.33 -1.46 -0.65; O 1.88 -1.77 1.17; Al -1.39 -1.56 -2.12; O 0.13 1.19 2.77; O -1.72 -0.36 2.45; O 0.23 -2.30 -1.95; O 2.50 -1.44 -1.23; O -0.52 -3.06 0.54; Al 2.35 0.02 -2.22; O 1.18 2.88 0.96; O -1.39 2.13 -2.30; Al 2.16 2.66 -0.44; Al -2.51 2.23 -0.92; O -1.47 -0.22 -3.20; Al -2.32 -2.69 0.70; Al -0.21 1.04 -3.55; Al 1.54 2.20 2.56; Al 3.40 -1.48 0.27; O 1.21 -0.16 -3.59; O -3.63 1.05 -0.29; Al -0.36 -0.21 3.91; Al -0.37 3.92 0.59"}}, "cell 4": {"energy_above_the_free_gas_eV": {"r²SCAN+rVV10": 0.68, "rev-vdW-DF2": 0.84, "PBE0-D3(BJ)": 0.71, "r²SCAN": 0.98}, "r²SCAN+rVV10": {"zero-point_energy_above_the_free_gas's_eV": 0.03, "gas's_wavenumbers_per_cm": [150, 160, 200], "nearest_contacts_Å": "Ar···O 2.69, Ar···O 2.72, Ar···O 2.85, Ar···O 2.93, Ar···O 2.97, Ar···O 3.06", "gas's_Bader_charge": -0.04, "from_its_centre_to_the_untouched_film's_nearest_atom_Å": 2.51, "film's_largest_move_Å": "O 0.22", "film's_strain_energy_eV": 0.17, "film's_bonds_changed": "none", "film's_atoms_within_4_Å_of_that_centre": "O -0.94 0.33 -2.49; O 0.61 2.29 1.35; O -2.08 -1.69 0.98; O 2.36 -1.53 -0.81; O -0.20 -2.28 -1.90; O 2.04 -0.54 2.21; Al 1.07 -2.76 -0.78; O -2.00 1.42 1.84; Al 2.92 -0.71 0.67; O 0.57 -2.89 0.92; O 2.89 1.03 0.61; Al 1.88 1.28 2.18; Al -2.61 0.28 -1.75; Al -2.32 -0.32 2.11; O -0.80 -1.06 2.88; Al -0.85 -2.61 1.97; Al 0.55 3.36 0.01; Al -0.66 2.22 2.59; Al -0.59 2.01 -2.90; O 2.82 0.87 -2.04; O 0.15 3.15 -1.75; O -3.10 1.71 -0.82; Al -0.47 -1.23 -3.52; O 0.48 1.28 3.54; O -3.41 -1.26 -1.30; O 1.49 -0.61 -3.57; Al 3.29 2.02 -0.74; Al 3.00 -1.03 -2.41"}}, "cell 5": {"energy_above_the_free_gas_eV": {"r²SCAN+rVV10": 1.35, "rev-vdW-DF2": 1.46, "PBE0-D3(BJ)": 1.39, "r²SCAN": 1.66}, "r²SCAN+rVV10": {"zero-point_energy_above_the_free_gas's_eV": 0.04, "gas's_wavenumbers_per_cm": [170, 220, 230], "nearest_contacts_Å": "Ar···O 2.66, Ar···O 2.67, Ar···O 2.71, Ar···O 2.82, Ar···Al 2.82, Ar···O 2.86", "gas's_Bader_charge": -0.05, "from_its_centre_to_the_untouched_film's_nearest_atom_Å": 2.48, "film's_largest_move_Å": "Al 1.36", "film's_strain_energy_eV": 0.26, "film's_bonds_changed": {"broken": {"Al–O": 3}, "made": {"Al–O": 6}}, "film's_atoms_within_4_Å_of_that_centre": "O -0.10 2.28 1.36; O -0.67 -2.19 1.37; O -1.74 -0.82 -1.91; O 1.87 1.81 -1.06; Al 2.38 0.17 -1.51; O 0.94 0.04 2.70; O 2.66 -1.07 -0.37; O 1.21 -0.64 -2.60; O -2.78 -0.77 0.69; Al -0.20 -1.22 2.70; Al -0.46 -0.01 -2.96; O -0.40 1.73 -2.43; Al 1.62 2.48 0.66; O 0.23 -2.72 -1.34; Al -2.95 -0.08 -0.88; O -2.61 1.62 -0.69; Al 0.31 -3.24 0.33; Al -1.84 2.70 0.68; Al -0.19 1.54 3.04; O -1.53 -0.07 3.16; Al -1.27 -2.47 -2.23; O 2.93 1.57 1.62; Al -2.52 -2.44 1.50; Al 1.76 -2.44 -2.38; Al 3.14 -1.99 0.97; Al 1.19 2.58 -2.61; Al -3.23 0.08 2.20; O -2.89 1.80 1.96; O 1.86 -3.21 1.30; Al -2.07 2.60 -2.12"}}}, "notes_on_the_results": {"doubts": ["At cell 5's lowest site, the film has settled 0.35 eV below its first form, even with the gas taken out, so that energy counts from the settled film."]}, "run_times": ["r²SCAN+rVV10 relaxation and vibrations of the free gas, in VASP (1 atoms): 98 s on 16 vCPUs (Intel Xeon).", "single points in r²SCAN+rVV10, then rev-vdW-DF2, then r²SCAN, then PBE0-D3(BJ), in VASP, 17 runs (1 to 111 atoms): 177 to 1,920 s each on 16 vCPUs (AMD EPYC, Intel Xeon).", "r²SCAN+rVV10 relaxation of the film alone, in VASP, 12 runs (110 atoms): 95 to 815 s each on 16 vCPUs (AMD EPYC, Intel Xeon).", "the search for sites and paths with the learned potential PET-MAD-S 1.6, 5 runs (111 atoms): 2,823 to 10,495 s each on 16 vCPUs (AMD EPYC, Intel Xeon).", "r²SCAN+rVV10 relaxation of the gas at a site, in VASP, 11 runs (111 atoms): 97 to 340 s each on 16 vCPUs (AMD EPYC, Intel Xeon).", "r²SCAN+rVV10 search for the saddle at a top, in VASP, 29 runs (111 atoms): 245 to 1,599 s each on 16 vCPUs (AMD EPYC, Intel Xeon).", "r²SCAN+rVV10 relaxations from both sides of the highest top, in VASP, 5 runs (111 atoms): 638 to 1,874 s each on 16 vCPUs (AMD EPYC, Intel Xeon).", "single points in r²SCAN+rVV10, in VASP, 10 runs (110 atoms): 165 to 312 s each on 16 vCPUs (AMD EPYC, Intel Xeon).", "r²SCAN+rVV10 vibrations of the gas in the held film, in VASP, 10 runs (111 atoms): 284 to 529 s each on 16 vCPUs (AMD EPYC)."]}